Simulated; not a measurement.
{"formula": "InSiSe3", "space_group": "P-31m", "property": "electronic permittivity and Born charges", "method": {"name": "HSE06 perturbation theory, with the ions held, on the structure from r²SCAN+rVV10", "program": "dft", "known_error": "In our tests of HSE06 on 19 crystals without moments, the electronic permittivity was typically 2% from the measured one, and at worst 35% too low."}, "notes": ["The structure's stability wasn't tested in HSE06.", "The remaining notes are on the crystal's structure and ground state.", "The gap in r²SCAN+rVV10 is typically 20 to 30% too narrow, by our tests."], "caution": "Some of these results are doubtful; see the notes after them.", "structure": {"cell": {"a": 6.519, "c": 6.788}, "sites": [["In", "2c", "1/3", "2/3", 0], ["Si", "2e", 0, 0, 0.1677], ["Se", "6k", 0.3361, 0, 0.2608]], "relaxed_in": "r²SCAN+rVV10", "starting_structure": "a calculated one, made by putting other elements into a structure from the Materials Project or the Crystallography Open Database and relaxing it with the learned potential PET-OMat"}, "values": {"electronic_permittivity": null, "refractive_index": null, "principal_refractive_indices": null, "birefringence": null, "reflectance_below_the_gap": null, "electronic_polarisability_Å3_per_formula_unit": null, "electronic_permittivity_tensor": null, "born_charges_e": null}, "ground_state": {"method": "r²SCAN+rVV10", "program": "dft", "energy_above_hull_meV_per_atom": 0, "magnetic_order": "none"}, "notes_on_the_results": {"notes": ["The numbers that follow are only as calculated, and are too unsure to count as results. The response to a field didn't converge with the k-points of our usual mesh, nor with those of a finer one.", "Electronic permittivity ε∞, with the ions held: 8.24 in the plane of a and b and 5.46 along c, with a mean of 7.31. Well below the gap and above the vibrations, the mean gives a refractive index of 2.704, and the birefringence is 0.533, with the lower index for a field along c.", "Born charges in e, as means over directions: In +3.51 (principal values +2.04, +4.25 and +4.25), Si +1.84 (principal values +0.46, +2.53 and +2.53), Se −1.79 (principal values −2.69, −1.87 and −0.80).", "Where the gap without exact exchange is narrow or closed, as it is here, HSE06's electronic permittivity can be far off."]}, "run_times": {"this_property": ["HSE06 single point (10 atoms, 3×3×3 k-mesh): 26 s on 16 vCPUs (Intel Xeon).", "HSE06 DFPT permittivity and Born charges with their ground state, 2 runs (10 atoms): 7.9 min (3×3×3 k-mesh) and 23 min (81 k-points) on 16 vCPUs (AMD EPYC).", "r²SCAN DFPT permittivity and Born charges with their ground state, 2 runs (10 atoms): 35 s (81 k-points) and 80 s (4×4×4 k-mesh, 6×6×6 k-mesh for the field's response in a reduced basis) on 16 vCPUs (AMD EPYC).", "Together these used 8.8 vCPU-hours."]}}